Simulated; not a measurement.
{"formula": "InAl7N8", "space_group": "Cm", "property": "surface energy and band edges", "of": {"face": "(0 2 1)", "terminations": ["Al4N3, with N at 0.15 Å beneath it as cut", "InAl3N4, with N at 0.78 Å beneath it as cut"]}, "method": {"name": "r²SCAN on a slab, with HSE06 for the band edges that are marked so", "program": "dft", "known_error": "In our tests on ten faces, ionisation energies were on average 0.4 eV off in HSE06 and 0.8 in r²SCAN, and up to 1.1 and 1.7 too low (MgO), and seven faces' affinities 0.3 and 0.4 eV off on average, and up to 0.9 and 1.2; the surface energy is untested."}, "notes": ["The band edges are the crystal's own, and leave out the face's states in the gap, which either side may hold.", "The cut breaks 10.9 Al–N (1.87 to 1.93 Å) and 1.6 In–N (2.08 Å) bonds per nm², for the two new faces together.", "The slab's two sides differ, so its energy and stress are their means, and any pair of numbers is in the order of the terminations.", "The slab is bare and stoichiometric. A learned potential (PET-OMat) chose its cut and starting positions, from which r²SCAN relaxed it, with its middle held. A reconstruction may have been missed.", "The remaining notes are on the crystal's structure and ground state.", "The gap in r²SCAN is typically 20 to 30% too narrow, by our tests."], "caution": "Some of these results are doubtful; see the notes after them.", "structure": {"cell": {"a": 10.17, "b": 6.314, "c": 7.463, "beta": 132.77}, "sites": [["In", "2a", 0, 0, 0], ["Al", "2a", 0.0872, 0, 0.6678], ["Al", "2a", 0.5007, 0, 0.0077], ["Al", "2a", 0.5767, 0, 0.6676], ["Al", "4b", 0.2497, 0.2528, 0.5039], ["Al", "4b", 0.3372, 0.2498, 0.1753], ["N", "2a", 0.2086, 0, 0.0022], ["N", "2a", 0.277, 0, 0.6696], ["N", "2a", 0.6919, 0, 0.0059], ["N", "2a", 0.7505, 0, 0.6437], ["N", "4b", 0.0273, 0.2674, 0.1858], ["N", "4b", 0.4389, 0.2528, 0.5055]], "relaxed_in": "r²SCAN", "starting_structure": "an ordered model of a disordered alloy, made by putting other elements into a structure from the Materials Project or the Crystallography Open Database and relaxing it with the learned potential PET-OMat", "slab": {"atoms": 96, "thickness_A": 16.4, "surface_cell": {"a": 6.32, "b": 10.17, "gamma": 90.2}}}, "values": {"mean_surface_energy_J_per_m2": 2.13, "ionisation_energy_eV": [6.21, 5.68], "electron_affinity_eV": [2.43, 1.9], "ionisation_energy_hse06_eV": [6.7, 6.1], "electron_affinity_hse06_eV": [2.17, 1.57], "filled_surface_states_above_valence_top_eV": 0.59, "empty_surface_states_below_conduction_bottom_eV": 1.39, "mean_tensile_surface_stress_averaged_over_directions_N_per_m": -1.4, "outer_atoms_move_out_from_slab_middle_A": [{"N": {"least": -0.17, "greatest": 0.02}, "Al": -0.32}, {"Al": {"least": -0.35, "greatest": -0.24}, "In": 0.09, "N": {"least": -0.18, "greatest": -0.01}}]}, "ground_state": {"method": "r²SCAN", "program": "dft", "energy_above_hull_meV_per_atom": 46, "magnetic_order": "none"}, "notes_on_the_results": {"notes": ["The surface stress isn't converged with thickness: a thinner slab gives -1.1 N/m."]}, "run_times": {"this_property": ["The learned potential PET-OMat, first guess at the structure, which DFT may not use (16 atoms): 8 s on 4 vCPUs (AMD EPYC).", "The learned potential PET-OMat, screening and relaxations of candidate slabs, 4 runs (at most 128 atoms): from 80 s (1 face) to 6.4 min (14 faces) on 16 vCPUs, summing to 13 min.", "r²SCAN single point, 17 runs: from 11 s (64 atoms, 4 k-points, cell with vacuum) to 4.1 min (80 atoms, 90 k-points, cell with vacuum) on 16 vCPUs (AMD EPYC), summing to 19 min.", "r²SCAN single point, 6 runs: from 11 s (16 atoms, 80 k-points) to 18 s (32 atoms, 9 k-points, cell with vacuum) on 4 vCPUs (AMD EPYC), summing to 83 s.", "r²SCAN relaxation in a fixed cell, 7 runs (cell with vacuum): from 11 s (32 atoms, 9 k-points, 5 steps) to 2.4 min (80 atoms, 42 k-points, 5 steps) on 16 vCPUs (AMD EPYC), summing to 5.0 min.", "r²SCAN single point with band energies, 2 runs (cell with vacuum): 37 s (48 atoms, 16 k-points, bands at 24 k-points) and 58 s (96 atoms, 8 k-points, bands at 17 k-points) on 16 vCPUs (AMD EPYC).", "r²SCAN single point with band energies, 2 runs (16 atoms, bands at 1 k-point): 8 s (32 k-points) and 8 s (45 k-points) on 4 vCPUs (AMD EPYC).", "HSE06 single point (16 atoms, 32 k-points): 21 s on 16 vCPUs (Intel Xeon).", "HSE06 single point, 3 runs (cell with vacuum): from 2.2 min (32 atoms, 9 k-points) to 26 min (48 atoms, 16 k-points) on 16 vCPUs (AMD EPYC), summing to 38 min.", "Together these used 21 vCPU-hours.", "These runs were for 5 cuts of its faces together."]}}